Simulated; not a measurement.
{"formula": "Ca2SeS", "space_group": "P4/nmm", "property": "Seebeck coefficient against doping and temperature", "of": {"carriers": "holes"}, "method": {"name": "Boltzmann equation at a constant relaxation time, on r²SCAN's bands with spin–orbit coupling", "program": "The DFT code and BoltzTraP2 26.3.1", "known_error": "In our only tests with gaps over 1 eV in r²SCAN, on three oxides and TiCoSb, whose gaps reach 2.2 eV, it fell short of all 14 measured coefficients, typically by a third. Our checks add no k-points between the lines that a note describes, so a value can occasionally be off by several times what they show, above all where many bands cross near an edge, as in a supercell."}, "notes": ["Each mass is that of one parabolic band with as many holes and the same conductivity or Seebeck coefficient.", "The values without an axis are for grains of all orientations side by side.", "While one sign of carrier conducts, the coefficient depends on how the relaxation time changes with energy, and not on its length. The second set of values has scattering in proportion to the density of states, which in doped crystals missed measurements by more, nearly always falling short, and sometimes had the wrong sign.", "The highest power factor is sought among the dopings of 10¹⁷ to 10²¹ per cm³ that give the coefficient the carriers' own sign, and leave the Fermi level within 0.5 eV of the gap.", "Doping only moves the Fermi level in the static crystal's bands, which is crude at 10²¹ per cm³. Phonon drag and polarons are left out, and whether the crystal can be so doped or so heated isn't calculated.", "The remaining notes are on the crystal's structure and ground state.", "The gap in r²SCAN is typically 20 to 30% too narrow, by our tests."], "structure": {"origin_choice": 2, "cell": {"a": 4.117, "c": 11.626}, "sites": [["Ca", "2c", 0.25, 0.25, 0.1198], ["Ca", "2c", 0.25, 0.25, 0.6309], ["Se", "2c", 0.25, 0.25, 0.3731], ["S", "2c", 0.25, 0.25, 0.8774]], "relaxed_in": "r²SCAN", "starting_structure": "a calculated one from the Open Quantum Materials Database"}, "values": {"net_doping_per_cm3": [1e+18, 1e+19, 1e+20, 1e+21], "seebeck_coefficient_microvolt_per_K": {"300 K": [461, 271, 123, 33], "600 K": [577, 380, 198, 68], "900 K": [640, 442, 252, 103]}, "seebeck_coefficient_with_scattering_by_density_of_states_microvolt_per_K": {"300 K": [379, 190, 64, 6], "600 K": [494, 299, 129, 20], "900 K": [560, 364, 178, 39]}, "seebeck_coefficient_by_axis_microvolt_per_K": {"a": {"300 K": [458, 268, 121, 33], "600 K": [575, 378, 196, 69], "900 K": [639, 442, 251, 104]}, "c": {"300 K": [480, 290, 133, 28], "600 K": [588, 392, 204, 63], "900 K": [644, 446, 254, 96]}}, "conductivity_over_relaxation_time_1e18_per_ohm_m_s": {"300 K": [0.04, 0.39, 3.4, 23], "600 K": [0.033, 0.33, 3.1, 22], "900 K": [0.029, 0.28, 2.7, 21]}, "conductivity_over_relaxation_time_by_axis_1e18_per_ohm_m_s": {"a": {"300 K": [0.053, 0.51, 4.3, 29], "600 K": [0.042, 0.42, 3.9, 28], "900 K": [0.036, 0.36, 3.5, 27]}, "c": {"300 K": [0.016, 0.15, 1.5, 11], "600 K": [0.015, 0.14, 1.4, 10], "900 K": [0.013, 0.13, 1.3, 9.7]}}, "fermi_level_below_the_valence_band_top_eV": {"300 K": [-0.07, -0.01, 0.08, 0.31], "600 K": [-0.21, -0.09, 0.05, 0.3], "900 K": [-0.38, -0.2, 0.0, 0.28]}, "conductivity_mass_in_electron_masses": {"300 K": [0.7, 0.72, 0.83, 1.2], "600 K": [0.85, 0.86, 0.92, 1.3], "900 K": [0.99, 0.99, 1.0, 1.3]}, "seebeck_mass_in_electron_masses": {"300 K": [0.78, 0.81, 1.0, 1.1], "600 K": [0.95, 0.96, 1.0, 1.2], "900 K": [1.0, 1.0, 1.1, 1.2]}, "highest_power_factor_over_relaxation_time_1e10_W_per_m_K2_s": {"300 K": 5.1, "600 K": 13, "900 K": 23}, "doping_at_that_power_factor_per_cm3": {"300 K": 1e+20, "600 K": 2e+20, "900 K": 5e+20}, "seebeck_coefficient_at_that_power_factor_microvolt_per_K": {"300 K": 117, "600 K": 147, "900 K": 138}, "gap_of_these_bands_eV": 2.46}, "ground_state": {"method": "r²SCAN", "program": "dft", "energy_above_hull_meV_per_atom": 11, "magnetic_order": "none"}, "notes_on_the_results": {"notes": ["The bands have a gap of 2.46 eV, against a gap of 2.58 eV without spin–orbit coupling.", "Within 0.3 eV of their top, the valence bands have maxima at Γ (one valley) and at Γ (one valley, 0.07 eV lower).", "The sums count the calculated bands' states within 1.2 eV of the band edges, with BoltzTraP2's limit on the Fermi function's argument (fd._FD_XMAX) set to 60. For the second set, our script finds the mean squared velocity at each energy in bins of 0.005 meV, on up to eight randomly shifted k-meshes.", "BoltzTraP2 interpolated the bands from 620 k-points that symmetry leaves distinct, and misses further points near the edges by about 1 meV. The crystal's lattice planes lie up to 11.6 Å apart, so each k-point near a band edge was put on a line of 16 across the zone, at right angles to those planes. As a check, the sums were repeated with lines of half as many, and with a Fourier series that is smoother from one line to the next, each time with other random shifts. That changes the given tables of Seebeck coefficients and conductivities by 1% or less, with a coefficient's size taken as at least 86 μV/K and at most 500."]}, "run_times": {"this_property": ["r²SCAN+SOC single point with band energies, 3 runs (8 atoms, 50 k-points): from 13 s (bands at 30 k-points) to 18 s (bands at 81 k-points) on 16 vCPUs (Intel Xeon), summing to 49 s.", "r²SCAN+SOC single point with band energies (8 atoms, 50 k-points, bands at 6 k-points): 20 s on 4 vCPUs (Intel Xeon).", "r²SCAN+SOC single point with band energies, 2 runs (8 atoms, 50 k-points): 4.5 min (bands at 227 k-points) and 5.7 min (bands at 228 k-points) on 4 vCPUs (Intel Xeon).", "BoltzTraP2, band interpolation and Boltzmann transport, 3 runs (8 atoms, 13 bands): from 26 s to 33 s (both of those: 620 irreducible k-points) on 4 vCPUs (AMD EPYC), summing to 88 s.", "BoltzTraP2, band interpolation and search for valleys (8 atoms, 13 bands, 171 irreducible k-points): 7 s on 4 vCPUs (AMD EPYC).", "Together these used 61 vCPU-minutes."]}}